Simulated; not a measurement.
{"series": "Guests put into the same voids of amorphous W₂C, in which only the guest changes", "guest": "Y", "host": "amorphous W₂C", "what": "One extra Y atom, put in turn into each cell's roomiest void and the roomiest that lies 4.5 Å or more from that, and the lowest way that was found out of the place in which it comes to rest. That can be the site of a host atom, which it has pushed away. These are single hops, often uphill or with neighbours moving too, and not a path across the film.", "method": "Plane-wave PAW DFT in our DFT code, in neutral cells at the host's own lattice, with a Gaussian smearing of 0.1 eV and no vibrational terms. r²SCAN relaxed the atoms to about 0.025 eV/Å, and ran climbing-image elastic bands to 0.06, at the one k-point (¼, ¼, ¼) and without the program's default test that a top has only one unstable direction. Its energies are single points with a search for lower electronic states, on a shifted 2×2×2 mesh, with a smooth cutoff centred on 510 eV, and are extrapolated to no smearing. PBEsol and RPBE have the same structures, scaled to the host's volume in that functional, with no relaxation or search of their own, so a very low barrier can come out negative. They start from r²SCAN's state, or for a foreign guest from V to Ni afresh, with a moment on it.", "search": "The learned potential PET-MAD-S 1.6 let the guest fall, up to six times, to any lower state that it found within 2 Å or behind a barrier under 0.3 eV. It then pulled it in up to 16 directions until it rested in a well 2 Å or more away, and relaxed up to six of those paths. r²SCAN ran up to four of the lowest. From r²SCAN's start, another learned potential then made bands to up to 32 points around the guest, and r²SCAN ran up to three of the lowest. Where r²SCAN met a lower start, both searches proposed again from there, for up to six rounds in all. r²SCAN's lowest band from the last start that moves the guest 1.8 Å or more is given, with any that ends in a well preferred.", "definitions": "The solution energy is the cell's with the guest, less the host's and that of an atom of the guest's element. Where the host relaxed to a lower state once the guest was taken out, that state is the reference (host_settled_by_eV). The barrier is the path's top over its start, and the top over the element is the sum of those two. Any settling of the glass along the path counts in its top and end. An element's reference is its crystal, relaxed in each functional: hexagonal close-packed Y (μB an atom: 0.7 in r²SCAN, though the real metal is no magnet). A rate is (kT/h) exp(−barrier/kT), with that prefactor assumed, for a guest that is already at the start. It ignores the hop back, and so is no rate of diffusion. Neighbours lie within 0.45 Å of the sum of the two covalent radii. Charges and volumes are Bader's, and are null where the program warned of unstable basins at or beside the guest, and for Be, whose charges proved erratic. Moments are Hirshfeld's, and in a host that is otherwise no magnet a small one on the cell alone may be an artefact. atoms_near lists those within 3.6 Å of the guest, by their x, y and z from it in Å. band is at the one k-point, and gives each image's distance of the guest from its start in Å, and its energy in eV. Of the other bands, an unfinished one was usually stopped as too high, so its top is no saddle, and one to no well ends under 0.05 eV below its top. band's_warnings are the program's own codes. estimated_change_at_a_relaxed_volume_eV comes from the pressures and the bulk modulus, and isn't included in any value.", "lab_check": "This missed its check. It rests on three loose measurements of Cu's activation energy, with a mark of 25% on average. The last probably includes the energy of solution, and our mean top over the element is 58% under it. We found no value that we could use for amorphous Ta–N, Ta–Si–N, Ti–Si–N, W–N or a carbide. In 32 scored cases in metallic glasses the same barrier was on average 53% off, and too low in all. So these single hops' barriers and rates shouldn't be taken for those of long-range diffusion. No solution energy was checked.", "known_errors": "Sites differ, so in nitrides and carbides a case's mean solution energy has a standard error of about 0.24 eV (34% of its typical size), and its mean barrier one of 0.23 eV (18%). In other hosts those are 0.16 eV (26%) and 0.18 eV (16%). A missed path leaves a barrier too high, and a missed site leaves a solution energy too high and usually its barrier too low. A settling of the glass that no run exposed counts as binding, and leaves a solution energy too low. The later rounds of the search lowered the first round's top by over 0.1 eV in 161 of 791 voids. In 5% of hops the motion across the top is chiefly the host's, so the barrier of the guest's own step may differ. In 15 cases, a search twice as hard from another seed moved 90 solution energies by a mean of 0.24 eV (31% of their mean size): 22 down and 14 up by over 0.1 eV, and at worst by 2.0. It moved 88 barriers by a mean of 0.29 eV (22% of their mean size): 22 down and 24 up by over 0.1 eV, and at worst by 2.5. It moved those 15 cases' mean barriers by a mean of 0.16 eV (12% of their mean size). Going from the one k-point to the mesh moved 1309 barriers of voids and vacancies by a mean of 0.05 eV (5% of their mean size), and a 3×3×3 mesh then moved 16 voids' barriers by a mean of 0.02 eV (1% of their mean size). VASP's r²SCAN, on the same structures, differed from 23 barriers by a mean of 0.005 eV (0.5% of their mean size). The test of a top's order left 13 voids' barriers unchanged, 12 of them in metallic glasses. Three more, in trial cells of nitrides, gave no comparison, as the repeat found a lower start. No larger cell was tried.", "the_host": {"cells": "3 periodic cells with no surface, chosen from four or five for a low energy and no strong Bragg peak, though so small a cell can be partly ordered or demixed. Learned potentials quenched them from the melt (NEP89, under 1 GPa, at about 200 and 800 K/ps). The learned PET-MAD-S 1.6 annealed each briefly and kept whichever of 510 or more local disturbances, swaps of unlike atoms among them, lowered it, and r²SCAN relaxed it to about zero stress. Such a glass can still settle further, and a deposited film can be more porous, less pure or crystalline.", "atoms_in_a_cell": {"C": 36, "W": 72}, "in_r²SCAN_without_spin": {"density_g_cm3": 16.52, "one_cell's_rough_bulk_modulus_GPa": 310, "states_at_the_Fermi_level_per_eV_and_atom": 0.44, "mean_Bader_charges_e": {"C": -1.6, "W": 0.8}}}, "over_the_voids": {"solution_energy_eV": {"count": 6, "mean": {"r²SCAN": 0.26, "PBEsol": 0.16, "RPBE": 0.35}, "r²SCAN's_range": [-2.04, 1.43], "r²SCAN's_standard_error": 0.51, "methods'_agreement_beyond_0.05_eV": {"on_each_member's_sign": {"agree": 5, "disagree": 0, "too_close_to_tell": 1}, "on_each_pair's_order": {"agree": 13, "disagree": 1, "too_close_to_tell": 1}}}, "barrier_eV": {"count": 5, "mean": {"r²SCAN": 3.14, "PBEsol": 3.32, "RPBE": 3.02}, "r²SCAN's_range": [1.04, 5.17], "r²SCAN's_standard_error": 0.83, "methods'_agreement_beyond_0.05_eV": {"on_each_member's_sign": {"agree": 5, "disagree": 0}, "on_each_pair's_order": {"agree": 10, "disagree": 0}}}, "top_over_the_element_eV": {"count": 5, "mean": {"r²SCAN": 3.43, "PBEsol": 3.43, "RPBE": 3.4}, "r²SCAN's_range": [1.22, 5.86], "r²SCAN's_standard_error": 0.77, "methods'_agreement_beyond_0.05_eV": {"on_each_member's_sign": {"agree": 5, "disagree": 0}, "on_each_pair's_order": {"agree": 9, "disagree": 1}}}}, "voids": [{"cell": 1, "took_the_site_of_a_host_atom": "W", "doubts": ["Some of these results are doubtful; see the notes after them."], "solution_energy_eV": {"r²SCAN": 0.69, "PBEsol": 0.44, "RPBE": 0.7}, "barrier_eV": {"r²SCAN": 5.17, "PBEsol": 5.46, "RPBE": 5.12}, "top_over_the_element_eV": {"r²SCAN": 5.86, "PBEsol": 5.9, "RPBE": 5.82}, "end_over_start_eV": {"r²SCAN": 4.87, "PBEsol": 5.1, "RPBE": 4.8}, "log10_of_the_hop's_rate_per_s": {"100 °C": {"r²SCAN": -56.9, "PBEsol": -60.8, "RPBE": -56.3, "spread": 4.5}, "400 °C": {"r²SCAN": -25.6, "PBEsol": -27.7, "RPBE": -25.2, "spread": 2.5}}, "in_r²SCAN": {"start's_distance_from_the_void_Å": 2.2, "at_the_start": {"neighbours": {"C": {"count": 4, "shortest_Å": 2.36, "mean_Å": 2.44}, "W": {"count": 13, "shortest_Å": 2.85, "mean_Å": 3.23}}, "charge_e": 1.63, "volume_Å³": 13.1, "moment_μB": 0.0, "atoms_near": "C 0.89 -2.01 -0.85; C -1.93 -1.25 0.70; C -0.52 2.05 -1.17; C 0.80 -1.02 2.21; W 0.80 1.21 2.46; W -1.18 -2.64 -0.69; W 1.32 1.63 -2.19; W 0.53 -1.36 -2.83; W -2.73 0.43 1.70; W 2.73 -0.44 1.72; W -3.18 -0.41 -0.78; W -2.42 2.27 -0.27; W 0.29 3.32 0.17; W -1.73 1.11 -2.63; W 1.25 -2.93 1.02; W -1.12 -1.72 2.68; W 2.98 -1.45 -0.94; C 3.57 0.29 -0.01"}, "host_atoms_displaced_over_1_Å_at_the_start": {"W": 2}, "rise_in_the_cell's_pressure_on_insertion_GPa": 4.67, "estimated_change_at_a_relaxed_volume_eV": {"solution_energy": -0.3, "barrier": -0.25}, "at_the_top": {"neighbours": {"C": {"count": 5, "shortest_Å": 2.36, "mean_Å": 2.65}, "W": {"count": 11, "shortest_Å": 2.68, "mean_Å": 3.17}}, "charge_e": 1.54, "volume_Å³": 13.0, "moment_μB": 0.0, "atoms_near": "C 0.01 -2.16 -0.96; C -2.10 0.07 1.36; W -0.52 1.55 -2.12; C -2.17 0.38 -1.54; W 0.61 -0.25 2.63; C 1.30 0.63 -2.41; C 1.99 2.06 0.49; W -1.24 -1.28 -2.38; W 2.94 0.09 0.78; W 0.06 3.05 0.16; W 1.09 -2.69 1.01; W -2.58 1.76 0.06; C 0.18 1.84 2.63; W -3.13 -1.02 -0.19; W 2.30 2.21 -1.55; W -2.12 -2.05 2.02; C 2.98 -1.96 0.41"}, "moving_most_across_the_top": "C, 3.9 Å from the guest", "at_the_end": {"neighbours": {"C": {"count": 5, "shortest_Å": 2.35, "mean_Å": 2.66}, "W": {"count": 12, "shortest_Å": 2.69, "mean_Å": 3.22}}, "charge_e": 1.53, "volume_Å³": 12.9, "moment_μB": 0.0}, "jump_Å": 2.81, "neighbours_left_behind": 9, "other_atoms_that_moved_over_1_Å": ["W 2.5", "W 1.7", "C 1.2", "C 1.0"], "band": [[0.0, 0.0], [0.1, 0.26], [0.2, 1.19], [0.3, 2.39], [0.2, 2.87], [0.3, 3.24], [1.0, 4.21], [2.3, 4.97], [2.5, 5.28], [2.8, 5.47], [2.8, 5.13]], "moved_with_spin": false, "rise_in_the_cell's_pressure_from_start_to_top_GPa": 1.63}, "notes_on_the_results": {"doubts": ["The motion across the top is chiefly that of other atoms, so the barrier of the hopping atom's own step may differ."]}}, {"cell": 1, "solution_energy_eV": {"r²SCAN": 1.43, "PBEsol": 1.39, "RPBE": 1.66}, "barrier_eV": {"r²SCAN": 2.73, "PBEsol": 3.1, "RPBE": 2.64}, "top_over_the_element_eV": {"r²SCAN": 4.16, "PBEsol": 4.49, "RPBE": 4.29}, "end_over_start_eV": {"r²SCAN": 2.42, "PBEsol": 2.72, "RPBE": 2.34}, "log10_of_the_hop's_rate_per_s": {"100 °C": {"r²SCAN": -24.0, "PBEsol": -29.0, "RPBE": -22.7, "spread": 6.3}, "400 °C": {"r²SCAN": -7.3, "PBEsol": -10.1, "RPBE": -6.6, "spread": 3.5}}, "in_r²SCAN": {"start's_distance_from_the_void_Å": 1.0, "at_the_start": {"neighbours": {"C": {"count": 4, "shortest_Å": 2.27, "mean_Å": 2.62}, "W": {"count": 14, "shortest_Å": 2.65, "mean_Å": 3.19}}, "charge_e": 1.48, "volume_Å³": 12.5, "moment_μB": 0.0, "atoms_near": "C -0.84 1.48 1.51; C 1.16 -1.11 1.89; W 0.50 -1.87 -1.81; W 0.97 2.04 -1.59; W -2.30 -1.60 -0.42; C 1.63 -0.06 -2.31; C -1.35 -0.92 -2.41; W 0.50 0.64 2.87; W 1.15 2.57 1.13; W -0.67 -2.18 2.12; W 1.83 -2.52 0.48; W -1.44 2.84 0.06; W -2.49 0.15 2.00; W -2.32 0.99 -1.99; W 2.99 -0.17 1.46; W -0.05 0.54 -3.44"}, "host_atoms_displaced_over_1_Å_at_the_start": {"C": 2, "W": 1}, "rise_in_the_cell's_pressure_on_insertion_GPa": 4.3, "estimated_change_at_a_relaxed_volume_eV": {"solution_energy": -0.25, "barrier": -0.42}, "at_the_top": {"neighbours": {"C": {"count": 5, "shortest_Å": 2.2, "mean_Å": 2.5}, "W": {"count": 12, "shortest_Å": 2.74, "mean_Å": 3.26}}, "charge_e": 1.62, "volume_Å³": 12.6, "moment_μB": 0.0, "atoms_near": "C 2.08 0.44 0.55; C -1.55 -1.50 -0.86; C -1.82 -0.19 1.75; C -0.23 2.64 0.09; W -2.12 1.58 0.72; C 1.15 -2.54 -0.01; W -1.78 -0.06 -2.24; W 2.52 -0.98 -0.94; W -0.88 -2.67 0.60; W 1.27 2.14 1.49; W 0.21 -2.56 -1.89; W 1.10 -0.15 -3.09; W -0.61 0.59 3.26; W -3.31 -1.22 0.61"}, "moving_most_across_the_top": "the guest", "at_the_end": {"neighbours": {"C": {"count": 5, "shortest_Å": 2.24, "mean_Å": 2.57}, "W": {"count": 12, "shortest_Å": 2.7, "mean_Å": 3.2}}, "charge_e": 1.63, "volume_Å³": 12.7, "moment_μB": 0.0}, "jump_Å": 2.62, "neighbours_left_behind": 9, "other_atoms_that_moved_over_1_Å": ["W 2.1", "C 1.1"], "band": [[0.0, 0.0], [0.1, 0.15], [0.2, 0.27], [0.3], [0.6, 1.9], [0.8, 2.43], [1.5, 2.67], [2.1, 2.85], [2.5, 2.76], [2.5, 2.62], [2.6, 2.51]], "other_bands'_tops_eV": ["4.31", "2.16 (to no well)", "3.54 (unfinished)"], "moved_with_spin": false, "rise_in_the_cell's_pressure_from_start_to_top_GPa": 2.72}}, {"cell": 2, "took_the_site_of_a_host_atom": "W", "solution_energy_eV": {"r²SCAN": -2.04, "PBEsol": -1.98, "RPBE": -1.76}, "barrier_eV": {"r²SCAN": 4.94, "PBEsol": 5.16, "RPBE": 4.63}, "top_over_the_element_eV": {"r²SCAN": 2.9, "PBEsol": 3.18, "RPBE": 2.87}, "end_over_start_eV": {"r²SCAN": 3.51, "PBEsol": 3.75, "RPBE": 3.38}, "log10_of_the_hop's_rate_per_s": {"100 °C": {"r²SCAN": -53.8, "PBEsol": -56.8, "RPBE": -49.6, "spread": 7.2}, "400 °C": {"r²SCAN": -23.8, "PBEsol": -25.5, "RPBE": -21.5, "spread": 4.0}}, "in_r²SCAN": {"start's_distance_from_the_void_Å": 2.9, "at_the_start": {"neighbours": {"C": {"count": 5, "shortest_Å": 2.29, "mean_Å": 2.42}, "W": {"count": 15, "shortest_Å": 2.87, "mean_Å": 3.33}}, "charge_e": 1.71, "volume_Å³": 12.1, "moment_μB": 0.0, "atoms_near": "C 1.26 1.80 -0.66; C -2.30 0.63 -0.01; C 1.90 -1.25 -0.86; C -0.55 -0.72 -2.30; C -0.12 -0.10 2.52; W -1.79 0.94 2.04; W -1.08 -2.52 -1.02; W 2.11 0.51 -2.02; W 2.99 -0.35 0.65; W 1.27 -2.85 0.29; W -0.63 -2.22 2.15; W -1.78 2.60 -0.58; W 0.52 3.18 0.70; W -3.02 -1.25 0.66; W -2.71 -0.34 -1.97; W 1.79 -0.80 2.92; C 2.59 1.15 2.21"}, "host_atoms_displaced_over_1_Å_at_the_start": {"C": 2, "W": 1}, "rise_in_the_cell's_pressure_on_insertion_GPa": 4.81, "estimated_change_at_a_relaxed_volume_eV": {"solution_energy": -0.31, "barrier": -0.45}, "at_the_top": {"neighbours": {"C": {"count": 4, "shortest_Å": 2.18, "mean_Å": 2.27}, "W": {"count": 12, "shortest_Å": 2.93, "mean_Å": 3.27}}, "charge_e": 1.68, "volume_Å³": 12.4, "moment_μB": 0.0, "atoms_near": "C -1.84 -0.78 0.85; C 2.10 0.59 0.30; C 0.16 -1.74 -1.56; C -0.37 1.43 -1.86; W -2.16 -1.58 -1.19; W -1.09 -0.14 2.73; W 1.56 2.05 -1.52; W 1.38 2.23 1.48; W 0.32 -0.21 -3.02; W 2.72 -0.67 -1.30; W -1.51 2.50 1.10; C -2.79 1.82 -0.51; C 2.43 -2.39 -0.11; W -0.34 -3.44 -0.19; C 0.62 -1.13 3.23; W -2.29 1.05 -2.41"}, "moving_most_across_the_top": "the guest", "at_the_end": {"neighbours": {"C": {"count": 5, "shortest_Å": 2.22, "mean_Å": 2.38}, "W": {"count": 12, "shortest_Å": 2.93, "mean_Å": 3.23}}, "charge_e": 1.66, "volume_Å³": 12.0, "moment_μB": 0.0}, "jump_Å": 2.36, "neighbours_left_behind": 9, "other_atoms_that_moved_over_1_Å": ["W 1.9", "W 1.6", "W 1.2"], "band": [[0.0, 0.0], [0.1, 1.22], [0.3, 3.52], [1.5, 5.08], [2.2, 4.83], [2.3, 4.13], [2.4, 3.58]], "moved_with_spin": false, "rise_in_the_cell's_pressure_from_start_to_top_GPa": 2.7}}, {"cell": 2, "took_the_site_of_a_host_atom": "W", "no_barrier": "The search confirmed no path to another well. That sets no bound on its barrier.", "solution_energy_eV": {"PBEsol": 0.43, "RPBE": 0.2}, "in_r²SCAN": {"start's_distance_from_the_void_Å": 1.9, "at_the_start": {"neighbours": {"C": {"count": 4, "shortest_Å": 2.32, "mean_Å": 2.36}, "W": {"count": 15, "shortest_Å": 2.83, "mean_Å": 3.34}}, "charge_e": 1.66, "volume_Å³": 12.8, "moment_μB": 0.0, "atoms_near": "C -2.19 0.60 0.51; C 1.51 1.80 0.19; C -0.55 -2.12 0.89; C 2.06 -1.14 -0.40; W 2.34 0.61 -1.46; W 1.43 -2.61 0.85; W -2.51 -1.45 1.09; W -1.51 1.13 2.46; W -1.70 2.60 -0.11; C -1.03 2.18 -1.97; W -2.72 -0.17 -1.53; C 0.28 0.24 3.17; W 1.74 1.47 2.29; W 1.43 -1.90 -2.26; W -0.88 -3.14 -0.84; W 3.20 -0.33 1.09; W 0.91 2.94 -1.52; W -0.50 -1.99 2.95"}, "host_atoms_displaced_over_1_Å_at_the_start": {"C": 4, "W": 1}, "rise_in_the_cell's_pressure_on_insertion_GPa": 7.24, "estimated_change_at_a_relaxed_volume_eV": {"solution_energy": -0.71}}}, {"cell": 3, "doubts": ["Some of these results are doubtful; see the notes after them."], "solution_energy_eV": {"r²SCAN": 1.21, "PBEsol": 0.67, "RPBE": 1.11}, "barrier_eV": {"r²SCAN": 1.82, "PBEsol": 1.89, "RPBE": 1.76}, "top_over_the_element_eV": {"r²SCAN": 3.03, "PBEsol": 2.56, "RPBE": 2.87}, "end_over_start_eV": {"r²SCAN": 0.42, "PBEsol": 0.77, "RPBE": 0.64}, "log10_of_the_hop's_rate_per_s": {"100 °C": {"r²SCAN": -11.6, "PBEsol": -12.6, "RPBE": -10.9, "spread": 1.7}, "400 °C": {"r²SCAN": -0.5, "PBEsol": -1.0, "RPBE": 0.0, "spread": 1.0}}, "in_r²SCAN": {"start's_distance_from_the_void_Å": 0.6, "at_the_start": {"neighbours": {"C": {"count": 3, "shortest_Å": 2.27, "mean_Å": 2.62}, "W": {"count": 12, "shortest_Å": 2.77, "mean_Å": 3.08}}, "charge_e": 1.38, "volume_Å³": 12.7, "moment_μB": 0.0, "atoms_near": "C 0.46 0.19 -2.21; C -2.01 1.78 0.04; W 2.28 -1.37 0.74; W -2.46 0.18 1.27; W -0.37 2.46 1.26; W -0.44 -1.65 2.27; C -1.92 -1.47 -1.61; W 0.02 -1.95 -2.17; W -1.76 0.59 -2.32; W 0.68 2.27 -1.95; W 2.42 1.92 0.59; W 2.51 -0.32 -1.94; W -1.91 -2.66 0.14; W 1.46 -0.02 2.99; C 1.42 1.98 2.57"}, "host_atoms_displaced_over_1_Å_at_the_start": {"C": 1}, "rise_in_the_cell's_pressure_on_insertion_GPa": 3.98, "estimated_change_at_a_relaxed_volume_eV": {"solution_energy": -0.22, "barrier": -0.13}, "at_the_top": {"neighbours": {"C": {"count": 3, "shortest_Å": 2.39, "mean_Å": 2.72}, "W": {"count": 11, "shortest_Å": 2.75, "mean_Å": 3.1}}, "charge_e": 1.41, "volume_Å³": 13.6, "moment_μB": 0.0, "atoms_near": "C 0.21 -0.31 -2.36; C -2.18 1.47 -0.33; W 2.06 -1.79 0.32; W -2.64 -0.23 0.76; W -0.46 2.76 0.28; W -0.50 -2.02 1.97; W 2.39 1.70 0.38; W 0.22 1.85 -2.47; C 1.49 1.33 2.38; W -1.93 0.00 -2.60; C -1.88 -0.52 2.59; W 2.29 -0.70 -2.27; W -0.20 -2.37 -2.29; W 1.65 -0.71 2.99; W -1.97 -2.94 -0.16"}, "moving_most_across_the_top": "C, 6.9 Å from the guest", "at_the_end": {"neighbours": {"C": {"count": 3, "shortest_Å": 2.27, "mean_Å": 2.48}, "W": {"count": 13, "shortest_Å": 2.74, "mean_Å": 3.22}}, "charge_e": 1.49, "volume_Å³": 13.2, "moment_μB": 0.0}, "jump_Å": 2.12, "neighbours_left_behind": 7, "other_atoms_that_moved_over_1_Å": ["W 1.5", "C 1.1", "C 1.0"], "band": [[0.0, 0.0], [0.1, 0.79], [0.4, 1.5], [0.5, 1.44], [0.5], [0.6, 1.57], [0.8, 1.51], [0.9, 1.11], [1.2, 0.95], [2.1, 0.85], [2.1, 0.43]], "other_bands'_tops_eV": ["1.76"], "moved_with_spin": false, "rise_in_the_cell's_pressure_from_start_to_top_GPa": 1.02}, "notes_on_the_results": {"doubts": ["The motion across the top is chiefly that of other atoms, so the barrier of the hopping atom's own step may differ."]}}, {"cell": 3, "took_the_site_of_a_host_atom": "W", "solution_energy_eV": {"r²SCAN": 0.18, "PBEsol": 0.03, "RPBE": 0.2}, "barrier_eV": {"r²SCAN": 1.04, "PBEsol": 0.98, "RPBE": 0.95}, "top_over_the_element_eV": {"r²SCAN": 1.22, "PBEsol": 1.01, "RPBE": 1.15}, "end_over_start_eV": {"r²SCAN": 0.38, "PBEsol": 0.4, "RPBE": 0.36}, "log10_of_the_hop's_rate_per_s": {"100 °C": {"r²SCAN": -1.1, "PBEsol": -0.3, "RPBE": 0.1, "spread": 1.2}, "400 °C": {"r²SCAN": 5.4, "PBEsol": 5.8, "RPBE": 6.0, "spread": 0.6}}, "in_r²SCAN": {"start's_distance_from_the_void_Å": 2.4, "at_the_start": {"neighbours": {"C": {"count": 4, "shortest_Å": 2.25, "mean_Å": 2.66}, "W": {"count": 11, "shortest_Å": 2.69, "mean_Å": 3.13}}, "charge_e": 1.56, "volume_Å³": 13.0, "moment_μB": 0.0, "atoms_near": "C -0.31 1.28 1.81; C 0.71 1.46 -1.81; W 2.23 -1.51 0.19; C 1.53 -1.19 2.10; W -1.27 2.09 -1.59; W -2.27 1.46 1.14; W -2.52 -1.62 0.15; W 0.20 -2.49 -1.67; W 1.63 0.89 2.42; C -2.40 -0.51 1.88; W -1.97 -0.50 -2.39; W 2.56 0.55 -1.86; W 0.11 3.15 0.95; W 0.47 0.11 -3.42"}, "host_atoms_displaced_over_1_Å_at_the_start": {"C": 5, "W": 3}, "rise_in_the_cell's_pressure_on_insertion_GPa": 5.6, "estimated_change_at_a_relaxed_volume_eV": {"solution_energy": -0.43, "barrier": -0.05}, "at_the_top": {"neighbours": {"C": {"count": 3, "shortest_Å": 2.24, "mean_Å": 2.31}, "W": {"count": 11, "shortest_Å": 2.77, "mean_Å": 3.17}}, "charge_e": 1.59, "volume_Å³": 13.0, "moment_μB": 0.0, "atoms_near": "C 0.09 2.23 0.20; C 2.13 -0.27 0.83; C -2.30 0.43 0.47; W -2.33 -0.69 -1.32; W 2.50 -0.39 -1.24; W 2.04 1.95 0.97; W -1.89 2.34 -0.43; W -2.20 -1.54 1.44; W 1.32 -0.09 2.79; W 1.62 -2.41 1.09; C 1.54 -2.37 -1.33; W -0.51 -3.00 -0.77; W 0.43 -1.34 -2.94; C -0.55 -2.99 1.38; C -0.47 1.50 3.11"}, "moving_most_across_the_top": "W, 3.0 Å from the guest", "at_the_end": {"neighbours": {"C": {"count": 5, "shortest_Å": 2.3, "mean_Å": 2.55}, "W": {"count": 12, "shortest_Å": 2.77, "mean_Å": 3.22}}, "charge_e": 1.61, "volume_Å³": 12.9, "moment_μB": 0.0}, "jump_Å": 2.42, "neighbours_left_behind": 7, "other_atoms_that_moved_over_1_Å": ["W 1.3"], "band": [[0.0, 0.0], [0.4, 0.23], [1.1, 0.61], [1.5, 0.81], [1.8, 1.05], [2.2, 0.49], [2.4, 0.27]], "other_bands'_tops_eV": ["1.05", "1.05"], "moved_with_spin": false, "rise_in_the_cell's_pressure_from_start_to_top_GPa": 0.34}}], "run_times": ["a search for paths on the learned potential PET-MAD-S 1.6 (109 atoms): 5,056 s on 16 vCPUs (AMD EPYC).", "r²SCAN relaxations and elastic bands in our DFT code, for a guest in a void, 16 runs (109 atoms): 15 to 75 s each on one H100.", "searches for saddles and their ends with a learned potential, and not DFT, 9 runs (109 atoms): 2 to 100 s each on one shared H100.", "searches for lower electronic states, and single points in r²SCAN, PBEsol and RPBE, in our DFT code, 6 runs (109 atoms): 31 to 89 s each on one H100.", "a search for paths on the learned potential PET-MAD-S 1.6, 6 runs (109 atoms): 696 to 2,465 s each on 4 vCPUs (AMD EPYC, Intel Xeon).", "r²SCAN relaxation of an element's crystal in our DFT code (2 atoms): 22 s on 8 vCPUs (AMD EPYC).", "PBEsol relaxation of an element's crystal in our DFT code (2 atoms): 14 s on 8 vCPUs (AMD EPYC).", "RPBE relaxation of an element's crystal in our DFT code (2 atoms): 13 s on 8 vCPUs (AMD EPYC).", "searches for lower electronic states, and single points in r²SCAN, PBEsol and RPBE, in our DFT code, 3 runs (108 atoms): 27 to 38 s each on one H200."]}